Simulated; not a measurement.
{"formula": "Zr2Rh2Ge", "space_group": "C2/c", "property": "electric field gradients and quadrupole couplings", "method": {"name": "r²SCAN", "program": "dft", "known_error": "In our tests on 74 crystals, 83 quadrupole couplings of various elements lay typically 10% from the measured ones, and within 25% four times in five, though small ones can be far off."}, "notes": ["The gradients are for atoms at rest. Vzz is the tensor's principal value of largest size. A coupling is the size of eQVzz/h, for the isotope's tabulated quadrupole moment Q (Stone, IAEA, INDC(NDS)-0833, 2021)."], "caution": "Some of these results are doubtful; see the notes after them.", "structure": {"cell": {"a": 9.364, "b": 5.718, "c": 6.794, "beta": 107.37}, "sites": [["Zr", "8f", 0.1614, 0.1138, 0.1598], ["Rh", "8f", 0.1216, 0.3829, 0.471], ["Ge", "4e", 0, 0.7273, 0.25]], "relaxed_in": "r²SCAN", "starting_structure": "a calculated one from the Alexandria database"}, "values": {"sites": {"Zr": {"Vzz_1e21_V_per_m2": -5.14, "asymmetry": 0.91, "isotope": "91Zr", "quadrupole_coupling_size_MHz": 21.9, "highest_NQR_line_MHz": 5.87}, "Rh": {"Vzz_1e21_V_per_m2": 9.84, "asymmetry": 0.88}, "Ge": {"Vzz_1e21_V_per_m2": 4.8, "asymmetry": 0.06, "Vzz_axis": "along a", "isotope": "73Ge", "quadrupole_coupling_size_MHz": 22.8, "highest_NQR_line_MHz": 3.79}}}, "ground_state": {"method": "r²SCAN", "program": "dft", "energy_above_hull_meV_per_atom": 80, "magnetic_order": "none"}, "notes_on_the_results": {"notes": ["By Löwdin's projections, Ge's p orbital along the axis of Vzz holds 1.02 electrons, and the two across it 1.09 each on average. These counts move charge from anions to cations, so they compare only between sites with like neighbours, and to about 0.03 electron. In our tests an imbalance of under 0.2 electron followed the gradient poorly.", "At Zr and Rh, a coarser mesh of k-points may change the gradient by up to a quarter, or by 0.04 × 10²¹ V/m² where it is small.", "Where the asymmetry is near 1, Vzz's sign and axis say little."]}, "run_times": {"this_property": ["r²SCAN single point with electric field gradients, 2 runs (10 atoms): 25 s (2,475 k-points) and 36 s (1,152 k-points) on 16 vCPUs.", "r²SCAN single point (10 atoms, 540 k-points): 14 s on 16 vCPUs (AMD EPYC).", "Together these used 20 vCPU-minutes."]}}